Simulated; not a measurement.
{"formula": "MnNi15Zn4", "space_group": "P4/mmm", "property": "magnetocrystalline anisotropy and orbital moments", "method": {"name": "r²SCAN with spin–orbit coupling, in the projected form, by second variation, summed by tetrahedra", "program": "dft", "known_error": "On 20 ferromagnetic metals in our tests, given their measured structures and orders, it had the measured easy direction for 16 and the anisotropy constant within a factor of two for 10, but another order can reverse its sign. r²SCAN has no unique form for spins that can tilt. On 60 random magnets with small cells, in the DFT code but with smearing, older PAW data and coarser k-meshes, the spin–orbit part in its multicollinear form, which we trust less, differed from the projected form's by a median of 21%, and had the other sign for 6. In the projected form, second variation came within 10% of self-consistent runs for 56 of the 58 of those that had both."}, "notes": ["The anisotropy is for 0 K, and includes the dipolar energy. We haven't tested the orbital moments against measurements.", "An element's sites are numbered as they come in the structure.", "The remaining notes are on the crystal's structure and ground state.", "r²SCAN can give a metal moments that are too large, or that the real one lacks, and can choose the wrong order."], "values": {"anisotropy_constant_MJ_per_m3": -0.17, "anisotropy_energy_meV_per_magnetic_atom": -0.019, "easy_plane_at_right_angles_to": "c", "direction_is_clear_of_the_k_point_error": true, "field_that_turns_it_out_of_the_plane_T": 0.76, "spin_magnetisation_T": 0.56, "orbital_moments_μB": {"spins along c": {"Mn": 0.014, "Ni1": 0.037, "Ni2": 0.031, "Ni3": 0.041, "Ni4": 0.042, "Ni5": 0.032, "Ni6": 0.029}, "spins along a": {"Mn": 0.013, "Ni1": 0.034, "Ni2": 0.036, "Ni3": 0.035, "Ni4": 0.03, "Ni5": 0.032, "Ni6": 0.032}}}, "structure": {"cell": {"a": 3.539, "c": 17.612}, "sites": [["Mn", "1a", 0, 0, 0], ["Ni", "1c", 0.5, 0.5, 0], ["Ni", "2e", 0, 0.5, 0.5], ["Ni", "2h", 0.5, 0.5, 0.2], ["Ni", "2h", 0.5, 0.5, 0.4001], ["Ni", "4i", 0, 0.5, 0.1004], ["Ni", "4i", 0, 0.5, 0.3003], ["Zn", "2g", 0, 0, 0.2008], ["Zn", "2g", 0, 0, 0.4001]], "relaxed_in": "r²SCAN", "starting_structure": "a calculated one from the Alexandria database"}, "ground_state": {"method": "r²SCAN", "program": "dft", "energy_above_hull_meV_per_atom": 19, "magnetic_order": "ferromagnetic"}, "notes_on_the_results": {"notes": ["Spin–orbit coupling is added to the collinear state by second variation. In r²SCAN the spin moments within atomic spheres are Mn 3.46, Ni1 0.70, Ni2 0.52, Ni3 0.54, Ni4 0.52, Ni5 0.59, Ni6 0.48, Zn1 −0.04 μB. The magnetic atoms are taken to be those of Mn, Ni1, Ni2, Ni3, Ni4 and Ni5.", "The spins lie in the plane at right angles to c. Along c they cost 0.0195 meV per magnetic atom more, so K = −0.170 MJ/m³, to within about 0.027 from the k-points and how they are summed.", "In meV per magnetic atom, the energy along a less that along c is made of −0.0051 from spin–orbit coupling in second variation with smearing, −0.0061 from removing the smearing and −0.0082 from the dipolar fields between the atoms (without a sample's shape). Half the change in each element's spin–orbit energy is Mn +0.0002, Ni −0.0059, Zn +0.0005. That splits what two elements cause together equally between them, and would add up to the first part if second order were exact. The shares leave out what removing the smearing adds, so they are at best a rough guide to which element causes the anisotropy.", "Orbital moments are means over a site's atoms, projected on orthogonalised (Löwdin) atomic orbitals, in second variation, and positive where parallel to the atom's spin.", "As a magnet it has no easy axis, and so no magnetic hardness.", "The dipolar part is summed over the spin density of the run without spin–orbit coupling. It leaves out each atom's field on itself, taking an atom to be all the points that lie nearest to it.", "In its projected form, r²SCAN sees the spin density only along the direction that is being tested, so a tilt of the spins away from that direction has no exchange field.", "The finest k-mesh has 2,904 points. The directions' energies are summed on it by tetrahedra, which have no smearing but converge more slowly with the k-mesh. The density, the spin and orbital moments and the elements' shares have a Gaussian smearing of 0.1 eV. The PAW data and the cutoff, of 528 eV, are the defaults of the DFT code."]}, "run_times": {"this_property": ["r²SCAN single point (20 atoms, 363 k-points, spin-polarised): 33 s on 8 vCPUs (Intel Xeon).", "NumPy and SciPy, dipolar sum over the spin density: 7 s on 8 vCPUs (Intel Xeon).", "r²SCAN single point with force-theorem magnetic anisotropy, continued from the converged state (20 atoms, 363 k-points, 2,904-point k-mesh for the non-self-consistent bands, spin-polarised): 7.5 min on 8 vCPUs (Intel Xeon).", "Together these used 66 vCPU-minutes."]}}